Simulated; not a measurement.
{"step": "Co(C2H4)* → Co* + C2H4*", "face": "Co(0001)", "about": "Part of a network of reactions for the thermal atomic layer deposition of Co on itself. The slab was cut from the crystal at rev-vdW-DF2's lattice (a = 2.478, c = 4.003 Å), and is 6.0 Å thick, with its lowest 50% of atoms held. It's a magnet in rev-vdW-DF2, with up to 1.7 μB on an atom, and the learned potentials that proposed its structures take no spin. In rev-vdW-DF2's tests of this slab with Cl, CO and an adatom, a finer k-mesh than the energies' moved an energy of adsorption by up to 0.02 eV (1.2%), a wider cell (where the site was the same) by 0.01 eV (0.7%), and more held layers by 0.02 eV (0.9%), where the percentages are of those energies' mean size. r²SCAN+rVV10 makes the clean slab a stronger magnet than rev-vdW-DF2 does (1.80 μB an atom against 1.67), and can stand apart on it: counted from CH₄ and H₂, it puts a C atom 0.67 eV higher, against at most 0.13 on the pure metals without spin.", "method": "Plane-wave PAW DFT in our DFT code. rev-vdW-DF2 made the structures and vibrations, from starts that learned potentials proposed, and r²SCAN+rVV10, optB88-vdW and RPBE are single points on those structures. optB88-vdW is close kin to rev-vdW-DF2, so their agreement shows little, and RPBE has no dispersion, so it binds large fragments too weakly. A star marks what is adsorbed. Each fragment is alone in its cell on a clean face, where a film that grows is crowded and rough. Energies are electronic, with no zero-point energy unless they say so. The slab is Co64, with its lowest 32 atoms held, in a cell of 0.85 nm² by 22.5 Å, with a dipole correction. Its k-mesh is 2×2 shifted for structures and 3×3 shifted for energies, which are extrapolated from a Gaussian smearing of 0.2 eV. Each energy had a search for lower electronic states. rev-vdW-DF2's also tested for a magnet, and the other methods have spin only where it found one. Wavenumbers are with the slab held still, so by the reduced mass the stretch of a bond to one of its atoms is too low, by up to about half where that atom is much the lighter. Reactants and products are each at their lowest found, and apart, from runs that aren't among those timed here. Atoms count as bonded within 1.22 times the sum of their covalent radii plus 0.1 Å, and hollows of different stacking aren't told apart.", "search": "The learned potential PET-MAD began 32 scans, and refined the lowest, which it also tried at 24 other places. Another learned potential climbed from 32 copies of the lowest tops. DFT tried 4 of the lowest paths, and a lower one may exist. Moves between sites and conformers are taken to be faster than the step. One calculator jumped between all these structures, which is the likely cause of any warning on its trajectory's energy.", "known_errors": ["Against 15 barriers of small molecules on Ru, Rh, Ir and NiAl, derived from measurements (three are those of functionals that match molecular beams, one of them RPBE), the mean absolute error was 0.41 eV (46% of the mean size) in rev-vdW-DF2, 0.50 (55%) in r²SCAN+rVV10, 0.35 (39%) in optB88-vdW and 0.16 (18%) in RPBE. On average rev-vdW-DF2 put the 7 from the gas 0.56 eV (77%) too low, the 5 splittings on the surface 0.29 eV (31%) too low and the 3 recombinations 0.28 eV (22%) too high. In rev-vdW-DF2, 29 differences between them of over 0.2 eV (0.87 on average) were 58% off, and 86% had the right sign. So rev-vdW-DF2 missed our pass mark (0.2 eV and 25%, with differences under 50% off and 85% right in sign). RPBE met it. Trends between faces are barely tested. No measured case had a halogen, a precursor or a large ligand, or was on Mo or a silicide.", "In all 26 whole reactions that were checked against tabulated enthalpies (of metal halides, carbonyls and RuO₄), all four methods put the way from the gaseous precursor to the film too far uphill, by a mean 1.6 to 1.9 eV a molecule (47% to 57% of the mean size). Their spread doesn't show this error, and how it's shared among the steps is unknown.", "A random 162 steps were searched again on PET-MAD alone, about three times as hard and from another seed. In rev-vdW-DF2 its top was over 0.1 eV lower (about 14% of a typical barrier) in 24, and that much higher in 11. Only 10 of the lower ones were converged saddles that lead to the products, and those were at most 0.5 eV lower.", "As a test of the program alone, VASP made r²SCAN+rVV10 single points on the same structures for 1099 steps of smaller fragments without spin. Its barriers differed from our DFT code's by a mean 0.004 eV (0.6% of their mean size), and by at most 0.03."], "outcome": "The top is a saddle that was converged on DFT's forces, with a negative curvature along its mode. DFT relaxations from its two sides gave the structures before and after it. Those could stop at 0.05 eV/Å, so either may be a shelf and no true minimum.", "top_above_the_reactants_eV": {"rev-vdW-DF2": 0.26, "r²SCAN+rVV10": 0.3, "optB88-vdW": 0.37, "RPBE": 0.77, "range": "0.51 eV, 120% of their mean size (0.11 eV without RPBE)"}, "reaction_energy_eV": {"rev-vdW-DF2": 0.06, "r²SCAN+rVV10": 0.05, "optB88-vdW": 0.17, "RPBE": 0.51, "range": "0.46 eV, 233% of their mean size (0.12 eV without RPBE)", "signs": "agree"}, "rates": {"about": "By transition-state theory, at kT/h over the highest in free energy of the top and the two sides, with no tunnelling, diffusion or count of equivalent paths. Where two fragments meet, a constant is per site, and is to be multiplied by both coverages. The adsorbate's atoms vibrate harmonically on a rigid slab, with imaginary modes and those under 50 cm⁻¹ raised to that, which understates the entropy of what is loosely bound.", "°C": [200, 300, 400], "forward": {"rev-vdW-DF2_zero_point_change_to_the_top_eV": -0.05, "rev-vdW-DF2_prefactor_over_the_top_at_300_°C_per_s": "2.0e+11", "log10_rate_constant_per_s": {"rev-vdW-DF2": [9.0, 9.4, 9.7], "r²SCAN+rVV10": [8.7, 9.1, 9.4], "optB88-vdW": [7.9, 8.5, 8.9], "RPBE": [3.6, 5.0, 5.9], "range": [5.4, 4.4, 3.8], "range_without_RPBE": [1.1, 0.9, 0.8]}}, "backward": {"rev-vdW-DF2_zero_point_change_to_the_top_eV": -0.01, "rev-vdW-DF2_prefactor_over_the_top_at_300_°C_per_s": "1.9e+12", "log10_rate_constant_per_s": {"rev-vdW-DF2": [10.2, 10.6, 10.8], "r²SCAN+rVV10": [9.8, 10.2, 10.5], "optB88-vdW": [10.2, 10.6, 10.9], "RPBE": [9.6, 10.1, 10.4], "range": [0.6, 0.5, 0.5], "range_without_RPBE": [0.4, 0.4, 0.4]}}}, "in_rev-vdW-DF2": {"apart": {"Co(C2H4)*": "Co to 3 Co", "Co*": "Co to 3 Co", "C2H4*": "C to 1 Co; C to 3 Co"}, "along_the_path": {"before": {"eV_against_the_top_on_the_structures_mesh": -0.05, "parting_Co1–C5_Å": 2.11, "bonded": "Co to 4 Co; C to 3 Co; C to 1 Co"}, "top": {"eV_against_the_top_on_the_structures_mesh": 0.0, "parting_Co1–C5_Å": 2.86, "bonded": "Co to 3 Co; C to 3 Co; C to 1 Co"}, "after": {"eV_against_the_top_on_the_structures_mesh": 0.0, "parting_Co1–C5_Å": 3.05, "bonded": "Co to 3 Co; C to 3 Co; C to 1 Co"}}, "at_the_top": {"bonds_to_the_slab_Å": {"Co1–Co(s)": [2.21, 2.21, 2.31], "C2–Co(s)": [2.09, 2.18, 2.18], "C5–Co(s)": [2.02]}, "own_bonds_Å": {"C2–H3": 1.13, "C2–H4": 1.13, "C2–C5": 1.45, "C5–H6": 1.09, "C5–H7": 1.09}, "bader_charge_e": -0.28, "bader_charges_e": {"Co1": 0.1, "C2": -0.31, "H3": 0.02, "H4": 0.02, "C5": -0.17, "H6": 0.03, "H7": 0.03}, "work_function_eV": {"clean": 5.21, "with_it": 4.27}, "d_band_centre_of_the_bonded_atoms_when_clean_eV": -1.39, "moment_of_the_cell_μB": {"clean": 106.89, "with_it": 107.77}, "largest_move_of_a_slab_atom_Å": 0.27, "wavenumbers_cm-1": "76 111 134 156 239 248 325 390 631 740 861 924 1047 1091 1180 1266 1411 2600 2661 2989 3069", "structure_Å": "Co1 0.00 0.00 1.65; C2 -3.57 2.06 1.69; H3 -3.63 3.16 1.93; H4 -4.56 1.56 1.93; C5 -2.42 1.40 2.28; H6 -1.67 2.03 2.77; H7 -2.60 0.43 2.77; Co(s) -1.11 -0.89 -0.04; Co(s) 1.44 -0.83 0.06; Co(s) 0.21 1.41 -0.04; Co(s) -4.77 1.31 0.04; Co(s) -2.25 1.30 0.27; Co(s) -3.52 3.48 0.04"}}, "doubts": ["Some of these results are doubtful; see the notes after them."], "notes_on_the_results": {"doubts": ["On a rigid slab the saddle has no imaginary mode, so its lowest one is left out of the rates."]}, "run_times": ["a search for a fragment's poses with the learned potential PET-MAD (71 atoms): 392 s on 16 vCPUs (AMD EPYC).", "a search for a step's saddles with the learned potential PET-MAD (71 atoms): 750 s on 16 vCPUs (Intel Xeon).", "rev-vdW-DF2 search for a saddle and its ends in our DFT code, with the learned potential PET-MAD choosing the steps, 2 runs (71 atoms): 940 to 2,128 s each on 16 vCPUs (Intel Xeon).", "rev-vdW-DF2 relaxation of a slab in our DFT code (64 atoms): 82 s on 16 vCPUs (Intel Xeon).", "rev-vdW-DF2 single point on a slab in our DFT code, with a search for lower electronic states, 3 runs (64 to 71 atoms): 138 to 294 s each on 16 vCPUs (AMD EPYC, Intel Xeon).", "r²SCAN+rVV10 single point on a slab in our DFT code, with a search for lower electronic states, 2 runs (64 to 71 atoms): 241 to 336 s each on 16 vCPUs (AMD EPYC, Intel Xeon).", "optB88-vdW single point on a slab in our DFT code, with a search for lower electronic states, 2 runs (64 to 71 atoms): 277 to 281 s each on 16 vCPUs (Intel Xeon).", "RPBE single point on a slab in our DFT code, with a search for lower electronic states, 2 runs (64 to 71 atoms): 124 to 150 s each on 16 vCPUs (AMD EPYC, Intel Xeon).", "searches for saddles and their ends with a learned potential, and not DFT (71 atoms): 11 s on one shared H100.", "rev-vdW-DF2 force constants of an adsorbate by finite differences in our DFT code, 2 runs (71 atoms): 347 to 793 s each on 16 vCPUs (AMD EPYC, Intel Xeon)."]}